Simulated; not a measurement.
{"formula": "Sc8Ge3BiTe4", "space_group": "R-3m", "property": "optical response and colour of a metal", "method": {"name": "r²SCAN", "program": "dft", "known_error": "In our tests on 21 metals, its reflectance near 633 nm missed the measured one by 4 percentage points in the median, but by 19 to 28 in copper, TiN and AuAl₂, and in an earlier test by 38 in VN."}, "notes": ["The spectrum is that of independent particles, without local fields or spin–orbit coupling. The free electrons' damping isn't calculated, but taken as 0.1 eV. The transitions between bands are smeared by 0.1 eV, and their lifetimes, which would smooth peaks and dips, are left out.", "A reflectance is a flat surface's at normal incidence, and the colour is that of its mirror reflection in daylight. They and ε are means over polarisations. The film is free-standing and has that mean ε, and the sunlight is AM1.5G. The sphere is far smaller than the wavelength, and a value for a range is a mean over photon energy. The dip is the lowest clear local minimum from 390 to 750 nm, and its place is only rough.", "The lowest plasmon is taken as the first energy at which ε₁ rises through zero with an ε₂ under 2, or under 5 if that zero is sharp. The strongest peak of energy loss can lie far higher."], "caution": "Some of these results are doubtful; see the notes after them.", "values": {"unscreened_plasma_energy_of_free_electrons_eV": 2.62, "least_unscreened_plasma_energy_over_polarisations_eV": 2.52, "polarisation_of_plasmon_and_onset": "none, as they are those of the mean ε", "lowest_plasmon_eV": 0.59, "interband_onset_eV": null, "width_of_clear_window_above_plasmon_eV": 0.06, "reflectance_percent": {"450 nm": 39, "550 nm": 39, "633 nm": 46, "650 nm": 47}, "permittivity_at_633_nm": {"ε1": 4.4, "ε2": 15}, "dip_in_reflectance": {"wavelength_nm": 520, "reflectance_percent": 37}, "interband_ε2": {"0.5 eV": 0.49, "0.75 eV": 2.4, "1 eV": 9.1, "1.25 eV": 14, "1.5 eV": 18, "2 eV": 15, "3 eV": 12, "5 eV": 7.7}, "colour_CIELAB": {"L*": 69, "a*": 6, "b*": 1, "C*": 6}, "sunlight_absorbed_by_an_opaque_piece_percent": 57, "daylight_through_a_10_nm_film_percent": 36, "width_of_hyperbolic_range_eV": 0.0, "absorption_of_a_small_sphere_in_water_um2_per_um3": {"400 to 700 nm": 14, "700 to 1350 nm": 4.0}, "mean_interband_ε2_from_800_to_2500_nm": 9.0}, "structure": {"cell": {"a": 8.142, "c": 20.195}, "sites": [["Sc", "6c", 0, 0, 0.2391], ["Sc", "18h", 0.1584, 0.8416, 0.0924], ["Ge", "9d", 0.5, 0, 0.5], ["Bi", "3b", 0, 0, 0.5], ["Te", "3a", 0, 0, 0], ["Te", "9e", 0.5, 0, 0]], "relaxed_in": "r²SCAN", "starting_structure": "a calculated one from the Alexandria database"}, "ground_state": {"method": "r²SCAN", "program": "dft", "energy_above_hull_meV_per_atom": 19, "magnetic_order": "none"}, "notes_on_the_results": {"notes": ["The free electrons' plasma energy is 2.62 eV (2.7 across c and 2.5 along c). With the transitions between bands, the lowest plasmon lies at 0.59 eV, where the mean ε₁ rises through zero and ε₂, with the free electrons' part, is 3.9. With such a loss a zero counts only if its width is under a fifth of its energy, and this one's width is 0.09 eV, which depends on the assumed damping. By axis, the lowest plasmons are: 0.59 eV across c and 0.57 eV along c.", "Up to 8 eV, the mean ε₂ of the transitions between bands has local peaks of 19 at 1.6 eV and 12 at 3.0 eV. It is already over 1 at 0.3 eV, the lowest energy that is looked at, so no onset is given. But it falls under 1 higher up. Counting only energies below 5 eV, it stays there longest from 0.42 eV, and that stretch ends at 0.65 eV. It stays under 1 from the plasmon up to 0.65 eV, which is a clear window of 0.06 eV, less than the transitions are smeared by.", "Between 0.5 and 5 eV, a small sphere of it in water absorbs with its most prominent peak at 0.55 eV, where its cross-section for each volume is 13 μm² per μm³ and ε is −2.0 + 4.0i for the polarisation that absorbs most. By 5 eV that cross-section has risen further, to 61. The sphere's plasmon needs ε₁ near −3.5 and a small ε₂.", "From 5.12 eV to 5.86 eV, ε₁ is negative for one polarisation and positive for another, and that is the widest of several such stretches. But to count as hyperbolic it has to be larger in size than ε₂ in both, and no such range is 0.05 eV wide. Within that stretch it comes nearest at 5.55 eV, where ε is −1.2 + 6.9i across c and 1.3 + 7.1i along c."]}, "run_times": {"this_property": ["r²SCAN single point with independent-particle optics (16 atoms, 196 k-points, 255 bands, k·p interpolation between the k-points): 3.2 min on 4 vCPUs (AMD EPYC)."]}}